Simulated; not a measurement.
{"formula": "InSnVCl6", "space_group": "P312", "property": "Bader charges", "method": {"name": "r²SCAN+U+rVV10 (U = 1 eV on V), with Bader's analysis of the density", "program": "our DFT code", "known_error": "In our tests on over 100 crystals, our DFT code's and VASP's mean charges of an element differed by 0.01 e in the median, and by about 0.3 e at most, in perchlorates, where our DFT code's match a calculation with all the electrons."}, "notes": ["A Bader charge is not an oxidation state: in a salt it's usually smaller, and in an alloy it also counts how the atoms share the space.", "Our own script averages the atoms' charges, and gives any maximum of the density on a bond between two like atoms of a non-metal or metalloid to those atoms.", "The values leave out spin–orbit coupling.", "The remaining notes are on the crystal's structure and ground state.", "In our tests on five chlorides and bromides, the gap in r²SCAN with a U was up to 1.5 eV too narrow.", "r²SCAN+U+rVV10 can choose the wrong magnetic order, or give one to a crystal that really has none."], "caution": "The crystal's structure or ground state is in some doubt; see the notes after the results.", "values": {"mean_charges_e": {"In": 0.86, "Sn": 1.38, "V": 1.76, "Cl": -0.67}, "mean_basin_volumes_Å3": {"In": 30.8, "Sn": 22.2, "V": 9.5, "Cl": 32.0}}, "structure": {"cell": {"a": 6.878, "c": 6.386}, "sites": [["In", "1a", 0, 0, 0], ["Sn", "1d", "1/3", "2/3", 0.5], ["V", "1f", "2/3", "1/3", 0.5], ["Cl", "6l", 0.388, 0.0438, 0.7194]], "relaxed_in": "r²SCAN+U+rVV10 (U = 1 eV on V)", "starting_structure": "a calculated one from the Alexandria database"}, "ground_state": {"method": "r²SCAN+U+rVV10", "program": "our DFT code", "energy_above_hull_meV_per_atom": 137, "magnetic_order": "ferromagnetic", "kind_of_order_is_decided_in_this_method": false}, "notes_on_the_results": {"notes": ["The basins leave out 3% of the cell, where the density is under 0.001 electrons per bohr³.", "The remaining notes are on the crystal's structure and ground state.", "The magnetic order is undecided, since the lowest states are too close to rank with confidence.", "The gap depends on the order: in r²SCAN+U+rVV10 and on the same k-points, another state, with opposed spins and no net moment, has a gap that is 0.17 eV wider."]}, "run_times": {"this_property": ["Our DFT code, r²SCAN+U+rVV10 single point with Bader charges (9 atoms, 192 k-points, spin-polarised): 17 s on 16 vCPUs (AMD EPYC)."]}}